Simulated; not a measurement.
{"formula": "LaAl2", "space_group": "Fd-3m", "property": "dilute substitutional solute", "of": {"solute": "Nb"}, "method": {"name": "r²SCAN supercell, relaxed in a fixed cell and corrected for its strain", "program": "our DFT code", "known_error": "In pure non-magnetic metals, plain r²SCAN missed 22 measured heats of solution by 0.13 eV on average and up to 0.5, 32 changes of volume by 0.6 Å³ and up to 3.8, with transition metals' the worst, and 18 bindings with a vacancy by 0.07 eV and up to 0.2, and all three heats at saturation were 0.3 to 0.7 eV too high; no compound was checked."}, "notes": ["One atom of Nb took the place of one of Al or La in a supercell of 48 atoms that repeats every 11.5 Å, and the atoms were relaxed in the fixed cell. Each of two unlike sites was calculated."], "caution": "The crystal's structure or ground state is in some doubt; see the notes after the results.", "structure": {"origin_choice": 2, "cell": {"a": 8.134}, "sites": [["La", "8a", 0.125, 0.125, 0.125], ["Al", "16d", 0.5, 0.5, 0.5]], "relaxed_in": "r²SCAN", "starting_structure": "a calculated one from the Materials Project"}, "values": {"replaces": "Al", "heat_of_solution_from_its_element_eV": 0.62, "chemical_potential_of_the_replaced_atom_for_that_heat_from_its_element_eV": -0.69, "heat_of_solution_at_saturation_eV": 0.8, "change_of_volume_Å3_per_solute_atom": 1.7, "strongest_binding_with_a_neighbouring_vacancy_that_is_not_rare_at_that_chemical_potential_eV": -0.24, "that_vacancy_is_of": "Al"}, "ground_state": {"method": "r²SCAN", "program": "our DFT code", "energy_above_hull_meV_per_atom": 0, "magnetic_order": "none"}, "notes_on_the_results": {"notes": ["Its heat of solution on Al is 0.62 eV, counted from bcc Nb (space group Im-3m). That is for the growth of the host that favours the solute most, with a chemical potential, counted from the element at 0 K, of −0.69 eV for Al, in equilibrium with solid LaAl from the Materials Project. The heat would be 1.08 eV on La, in the growth that favours each. So those differences needn't be site preferences. The Nb prefers the site of Al to that of La by 1.25 eV where the host is grown poorest in Al, and the site of Al to that of La by 0.06 eV where it is poorest in La. At saturation the heat on Al is 0.80 eV, with chemical potentials, counted from the elements at 0 K, of −0.18 eV for Nb and −0.69 eV for Al, in equilibrium with solid LaAl from the Materials Project and solid Nb₂Al from the Materials Project. The higher the heat at saturation, the less dissolves.", "With the Nb on Al, relaxing moves the nearest atoms: 6 Al by 0.03 Å inwards; 6 La by 0.01 Å inwards. The Nb stays on the site, and as nearest neighbours has 6 Al at 2.84 Å and 6 La at 3.36 Å. By the cell's stress and the host's bulk modulus, each atom of Nb would swell the crystal by 1.7 Å³, or 8% of a mean atom's volume. The Nb has next to no moment.", "On La the Nb would change the volume by −21.4 Å³, and has 12 Al at 3.25 Å and 4 La at 3.50 Å.", "Its binding energy with a vacancy of Al at 2.88 Å is −0.24 eV, so they repel. There the Nb, which is on Al, moves 0.01 Å away from the empty site. With other neighbours it is −0.17 eV for La at 3.37 Å. Each is counted from the solute and the vacancy in cells of their own, with every cell corrected for its strain. A lone vacancy takes 1.15 eV on Al and 1.97 eV on La, in the growth for which the heat of solution is given. A kind that takes over 0.3 eV more than the cheapest is rare, and its binding doesn't count.", "No site between the atoms was calculated. Each cell was relaxed again after the Nb, or a lone vacancy's neighbour, had been pushed 0.3 Å off its place, so that no symmetry could hold it. That gained no more than 0.02 eV. A lower form may still have been missed. Zero-point motion and the entropy of vibrations are left out.", "The remaining notes are on the crystal's structure and ground state.", "Only estimates put some other structures of this formula higher, so one may still be lower. They rest partly on a stored DFT result in VASP's r²SCAN, shifted by a fit to the scale of our DFT code's r²SCAN, and partly on a structure that a learned potential relaxed, and DFT didn't."]}, "run_times": {"this_property": ["Choice of a supercell: 3 s on 16 vCPUs (AMD EPYC).", "Our DFT code, r²SCAN single point, 3 runs (6 atoms, 10×10×10 k-mesh): 8 to 9 s each on 4 vCPUs (AMD EPYC), summing to 25 s.", "Our DFT code, r²SCAN single point, 10 runs: from 20 s (48 atoms, 16 k-points, spin-polarised) to 94 s (47 atoms, 16 k-points, spin-polarised) on 16 vCPUs (AMD EPYC), summing to 7.9 min.", "Our DFT code, r²SCAN relaxation in a fixed cell, 18 runs (16 k-points): from 11 s (48 atoms, 4 steps) to 49 s (47 atoms, 6 steps) on 16 vCPUs (AMD EPYC), summing to 7.8 min.", "Together these used 4.2 vCPU-hours.", "Its runs, timed or not, include those on the perfect crystal, but not any shared ones behind its elements' energies and its competing phases."]}}